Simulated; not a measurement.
{"series": "Ions by the loss of F from MF4(CO), in the gas", "what_changes": "the central atom, M", "about": "These values are gathered from the members' own records, and the series may have further members that aren't given here. A pair of members is compared in the methods that have both. The methods disagree on it if two put it in opposite orders, each by more than any stated margin, and it's otherwise too close to tell if one is within that margin. Signs are counted likewise. A percentage is null where the mean size is within the margin. Agreement between methods doesn't show that they're right.", "quantities": [{"quantity": "the threshold at 0 K of dissociative attachment, with the electron on what is lost, in eV", "methods_and_checks": ["A threshold is the least energy that an electron has to bring for the parts at rest, with no barrier or resonance calculated, and a negative one means that the step gives out energy. Single points in PySCF, in a triple-zeta basis with diffuse functions (quadruple zeta for CCSD(T)), on ωB97X-D3(BJ) structures, with a shared spin–orbit shift and, unless the value is vertical, zero-point energy. A member may never have been made. Each ion has the lowest form that any start reached. Other isomers weren't searched for, and may lie lower. Thresholds of attachment aren't checked against measurements."], "members": [{"member": "e⁻ + TiF4(CO) → TiF3(CO) + F⁻", "ωB97M-V": 2.07, "PBE0-D3(BJ)": 2.11, "r²SCAN-D4": 2.36, "B2GP-PLYP-D3(BJ)": 2.21, "CCSD(T)": 2.28}, {"member": "e⁻ + ZrF4(CO) → ZrF3(CO) + F⁻", "ωB97M-V": 3.17, "PBE0-D3(BJ)": 2.9, "r²SCAN-D4": 2.91, "B2GP-PLYP-D3(BJ)": 3.14, "CCSD(T)": 3.31}, {"member": "e⁻ + HfF4(CO) → HfF3(CO) + F⁻", "ωB97M-V": 3.3, "PBE0-D3(BJ)": 3.01, "r²SCAN-D4": 3.04, "B2GP-PLYP-D3(BJ)": 3.26, "CCSD(T)": 3.42}, {"member": "e⁻ + SnF4(CO) → SnF3(CO) + F⁻", "ωB97M-V": 1.3, "PBE0-D3(BJ)": 1.28, "r²SCAN-D4": 1.33, "B2GP-PLYP-D3(BJ)": 1.28, "CCSD(T)": 1.47}], "agreement": {"margin": 0.05, "all methods": {"on_each_member's_sign": {"agree": 4, "disagree": 0}, "on_each_pair's_order": {"agree": 6, "disagree": 0}}, "PBE0-D3(BJ) against ωB97M-V": {"on_each_member's_sign": {"agree": 4, "disagree": 0}, "on_each_pair's_order": {"agree": 6, "disagree": 0}, "mean_difference": -0.135, "mean_absolute_difference_as_percent_of_the_mean_size": 6.3, "mean_absolute_difference_in_changes_between_members_as_percent_of_their_mean_size": 17.5}, "r²SCAN-D4 against ωB97M-V": {"on_each_member's_sign": {"agree": 4, "disagree": 0}, "on_each_pair's_order": {"agree": 6, "disagree": 0}, "mean_difference": -0.05, "mean_absolute_difference_as_percent_of_the_mean_size": 8.5, "mean_absolute_difference_in_changes_between_members_as_percent_of_their_mean_size": 27.3}, "B2GP-PLYP-D3(BJ) against ωB97M-V": {"on_each_member's_sign": {"agree": 4, "disagree": 0}, "on_each_pair's_order": {"agree": 6, "disagree": 0}, "mean_difference": 0.0125, "mean_absolute_difference_as_percent_of_the_mean_size": 2.3, "mean_absolute_difference_in_changes_between_members_as_percent_of_their_mean_size": 7.7}, "CCSD(T) against ωB97M-V": {"on_each_member's_sign": {"agree": 4, "disagree": 0}, "on_each_pair's_order": {"agree": 6, "disagree": 0}, "mean_difference": 0.16, "mean_absolute_difference_as_percent_of_the_mean_size": 6.5, "mean_absolute_difference_in_changes_between_members_as_percent_of_their_mean_size": 4.2}}}, {"quantity": "the threshold at 0 K of dissociative ionisation, in eV", "methods_and_checks": ["A threshold is the least energy that an electron has to bring for the parts at rest, with no barrier or resonance calculated, and a negative one means that the step gives out energy. Single points in PySCF, in a triple-zeta basis with diffuse functions (quadruple zeta for CCSD(T)), on ωB97X-D3(BJ) structures, with a shared spin–orbit shift and, unless the value is vertical, zero-point energy. A member may never have been made. Each ion has the lowest form that any start reached. Other isomers weren't searched for, and may lie lower. The check that follows covers only the members that are marked as within it. On 16 measured thresholds of dissociative ionisation (of halomethanes, three hydrides and three carbonyls), ωB97M-V is off by a mean of 0.25 eV (2.1%), which passes the limit of 3% that was set beforehand, as do its trends."], "members": [{"member": "e⁻ + TiF4(CO) → TiF3(CO)⁺ + F + 2 e⁻", "ωB97M-V": 13.71, "PBE0-D3(BJ)": 13.57, "r²SCAN-D4": 13.69, "B2GP-PLYP-D3(BJ)": 13.63, "CCSD(T)": 13.72}, {"member": "e⁻ + ZrF4(CO) → ZrF3(CO)⁺ + F + 2 e⁻", "ωB97M-V": 13.64, "PBE0-D3(BJ)": 13.48, "r²SCAN-D4": 13.59, "B2GP-PLYP-D3(BJ)": 13.6, "CCSD(T)": 13.67}, {"member": "e⁻ + HfF4(CO) → HfF3(CO)⁺ + F + 2 e⁻", "ωB97M-V": 13.81, "PBE0-D3(BJ)": 13.64, "r²SCAN-D4": 13.79, "B2GP-PLYP-D3(BJ)": 13.77, "CCSD(T)": 13.82}, {"member": "e⁻ + SnF4(CO) → SnF3(CO)⁺ + F + 2 e⁻", "ωB97M-V": 13.5, "PBE0-D3(BJ)": 13.32, "r²SCAN-D4": 13.46, "B2GP-PLYP-D3(BJ)": 13.42, "CCSD(T)": 13.53}], "agreement": {"margin": 0.05, "all methods": {"on_each_member's_sign": {"agree": 4, "disagree": 0}, "on_each_pair's_order": {"agree": 5, "disagree": 0, "too_close_to_tell": 1}}, "PBE0-D3(BJ) against ωB97M-V": {"on_each_member's_sign": {"agree": 4, "disagree": 0}, "on_each_pair's_order": {"agree": 6, "disagree": 0}, "mean_difference": -0.163, "mean_absolute_difference_as_percent_of_the_mean_size": 1.2, "mean_absolute_difference_in_changes_between_members_as_percent_of_their_mean_size": 13.0}, "r²SCAN-D4 against ωB97M-V": {"on_each_member's_sign": {"agree": 4, "disagree": 0}, "on_each_pair's_order": {"agree": 6, "disagree": 0}, "mean_difference": -0.0325, "mean_absolute_difference_as_percent_of_the_mean_size": 0.2, "mean_absolute_difference_in_changes_between_members_as_percent_of_their_mean_size": 11.0}, "B2GP-PLYP-D3(BJ) against ωB97M-V": {"on_each_member's_sign": {"agree": 4, "disagree": 0}, "on_each_pair's_order": {"agree": 5, "disagree": 0, "too_close_to_tell": 1}, "mean_difference": -0.06, "mean_absolute_difference_as_percent_of_the_mean_size": 0.4, "mean_absolute_difference_in_changes_between_members_as_percent_of_their_mean_size": 16.0}, "CCSD(T) against ωB97M-V": {"on_each_member's_sign": {"agree": 4, "disagree": 0}, "on_each_pair's_order": {"agree": 5, "disagree": 0, "too_close_to_tell": 1}, "mean_difference": 0.02, "mean_absolute_difference_as_percent_of_the_mean_size": 0.1, "mean_absolute_difference_in_changes_between_members_as_percent_of_their_mean_size": 8.0}}}, {"quantity": "the threshold at 0 K of dissociative attachment, with the electron on what remains, in eV", "methods_and_checks": ["A threshold is the least energy that an electron has to bring for the parts at rest, with no barrier or resonance calculated, and a negative one means that the step gives out energy. Single points in PySCF, in a triple-zeta basis with diffuse functions (quadruple zeta for CCSD(T)), on ωB97X-D3(BJ) structures, with a shared spin–orbit shift and, unless the value is vertical, zero-point energy. A member may never have been made. Each ion has the lowest form that any start reached. Other isomers weren't searched for, and may lie lower. Thresholds of attachment aren't checked against measurements."], "members": [{"member": "e⁻ + TiF4(CO) → TiF3(CO)⁻ + F", "ωB97M-V": 3.61, "PBE0-D3(BJ)": 3.28, "r²SCAN-D4": 3.49, "B2GP-PLYP-D3(BJ)": 3.66, "CCSD(T)": 3.75}, {"member": "e⁻ + ZrF4(CO) → ZrF3(CO)⁻ + F", "ωB97M-V": 4.92, "PBE0-D3(BJ)": 4.4, "r²SCAN-D4": 4.47, "B2GP-PLYP-D3(BJ)": 4.87, "CCSD(T)": 5.01}, {"member": "e⁻ + HfF4(CO) → HfF3(CO)⁻ + F", "ωB97M-V": 5.17, "PBE0-D3(BJ)": 4.64, "r²SCAN-D4": 4.73, "B2GP-PLYP-D3(BJ)": 5.16, "CCSD(T)": 5.28}, {"member": "e⁻ + SnF4(CO) → SnF3(CO)⁻ (as loosely held pieces) + F", "note": "SnF3(CO)⁻ has 1 stretched or broken Sn–C bond (3.98 Å). Without the long bond, its pieces are SnF3 (Hirshfeld charge -0.93) and CO (Hirshfeld charge -0.07). So this value isn't comparable with an intact ion's.", "ωB97M-V": 0.48, "PBE0-D3(BJ)": 0.48, "r²SCAN-D4": 0.63, "B2GP-PLYP-D3(BJ)": 0.44, "CCSD(T)": 0.59}], "agreement": {"margin": 0.05, "all methods": {"on_each_member's_sign": {"agree": 4, "disagree": 0}, "on_each_pair's_order": {"agree": 6, "disagree": 0}}, "PBE0-D3(BJ) against ωB97M-V": {"on_each_member's_sign": {"agree": 4, "disagree": 0}, "on_each_pair's_order": {"agree": 6, "disagree": 0}, "mean_difference": -0.345, "mean_absolute_difference_as_percent_of_the_mean_size": 9.7, "mean_absolute_difference_in_changes_between_members_as_percent_of_their_mean_size": 11.6}, "r²SCAN-D4 against ωB97M-V": {"on_each_member's_sign": {"agree": 4, "disagree": 0}, "on_each_pair's_order": {"agree": 6, "disagree": 0}, "mean_difference": -0.215, "mean_absolute_difference_as_percent_of_the_mean_size": 8.2, "mean_absolute_difference_in_changes_between_members_as_percent_of_their_mean_size": 13.8}, "B2GP-PLYP-D3(BJ) against ωB97M-V": {"on_each_member's_sign": {"agree": 4, "disagree": 0}, "on_each_pair's_order": {"agree": 6, "disagree": 0}, "mean_difference": -0.0125, "mean_absolute_difference_as_percent_of_the_mean_size": 1.1, "mean_absolute_difference_in_changes_between_members_as_percent_of_their_mean_size": 2.1}, "CCSD(T) against ωB97M-V": {"on_each_member's_sign": {"agree": 4, "disagree": 0}, "on_each_pair's_order": {"agree": 6, "disagree": 0}, "mean_difference": 0.113, "mean_absolute_difference_as_percent_of_the_mean_size": 3.2, "mean_absolute_difference_in_changes_between_members_as_percent_of_their_mean_size": 1.0}}}]}